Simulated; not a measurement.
{"formula": "SnO2", "space_group": "P4_2/mnm", "property": "point defect", "of": {"defect": "Ga on Sn's site"}, "method": {"name": "r²SCAN supercell at one k-point, searched from several starting structures in PBEsol, corrected for its size, and set against HSE06's band edges", "program": "VASP 6.6.1, with our DFT code for the band edges and the permittivity, and pydefect 0.10.1 for the correction", "known_error": "Twenty-four acceptors' levels were 0.26 eV from measured ones on average, and mostly too deep, and localised holes were up to 0.8 eV too deep; formation energies were 0.5 eV off for Schottky and Frenkel pairs, nearly all in halides, and a like calculation of neutral oxygen vacancies was 0.8 eV off."}, "notes": ["Charges from +1 to −1 were calculated, in a supercell of 72 atoms whose images lie 9.5 Å apart. There, at one mean-value k-point, away from Γ, VASP relaxed nine defect structures with PBEsol, and then, with r²SCAN, the best at each charge that the defect held. A relaxation stops, often at its first step in the second functional, once it is predicted to gain under 4 meV more in the first or 8 meV in the second, and that gain is counted. One that runs out of steps may have up to 50 meV left. The size correction (after Kumagai and Oba) uses a static permittivity of 9.6 to 11.9 by axis.", "O₂ is taken as no richer than at 1000 K and 1 bar, and all else is at 0 K.", "The remaining notes are on the crystal's structure and ground state.", "The gap of an oxide of Zn, Cd, In or tetravalent Sn in r²SCAN is often half the real one."], "caution": "Some of these results are doubtful; see the notes after them.", "values": {"host_band_gap_eV": 2.84, "stable_charges": [0, -1], "further_charges_may_be_stable": true, "transition_levels": [{"charges": "0/-1", "above_valence_band_eV": 0.93, "below_conduction_band_eV": 1.91, "kind": "hole localised at the defect"}], "formation_energy_with_fermi_level_at_valence_band_top_eV": {"+1": 2.16, "0": 2.14, "-1": 3.06}, "formation_energy_with_fermi_level_in_mid_gap_eV": 1.64, "growth_for_these_energies": {"favours_the_defect": "most", "chemical_potentials_from_elements_at_0_K_eV": {"Ga": -3.57, "Sn": -3.41}, "in_equilibrium_with": ["O₂ gas at 1000 K and 1 bar", "solid Ga₂O₃ from the Materials Project"]}, "unpaired_electrons": {"0": 1, "-1": 0}, "capture_of_a_carrier": {"charge_before": 0, "captures": "electron", "zero_phonon_line_eV": 1.91, "relaxation_energy_eV": 0.97, "mean_phonon_energy_meV": 54, "huang_rhys_factor": 17.9, "classical_barrier_to_nonradiative_capture_eV": 0.23, "emission_peak_if_radiative_eV": 0.94, "emission_width_at_300_K_eV": 0.61}}, "structure": {"cell": {"a": 4.76, "c": 3.201}, "sites": [["Sn", "2a", 0, 0, 0], ["O", "4f", 0.3059, 0.3059, 0]], "relaxed_in": "r²SCAN", "starting_structure": "a calculated one from the Materials Project"}, "ground_state": {"method": "r²SCAN", "program": "our DFT code", "energy_above_hull_meV_per_atom": 0, "magnetic_order": "none"}, "notes_on_the_results": {"notes": ["Aligned by the mean electrostatic potential, HSE06's valence-band top lies 0.90 eV below r²SCAN's, and its conduction-band bottom 0.15 eV above r²SCAN's, whose gap is 1.80 eV with the supercell's settings. These values leave out spin–orbit coupling, which hardly changes the ground state's gap. Unless it is said below, a deep level stays put while those edges move, so its depth changes by that edge's shift.", "At the level (0/−1) the hole is localised on a single O (one with 1 Ga and 2 Sn neighbours). Its energy is taken from the orbital that it empties, in the distorted cell with that orbital filled, since r²SCAN would spread it out, and moves with the valence-band top from r²SCAN to HSE06. It isn't known whether the defect can turn positive, since no starting structure put a second hole into the first one's distortion.", "At a charge of −1, it has 6 O at 2.02 Å, where Sn had 6 O at 2.06 Å. At a charge of 0 the defect has the localised hole. 78% of its orbital is on one O. The O's bond to Ga, of 2.01 Å, lengthens by 0.10 Å, and its 2 bonds to Sn, of 2.05 Å, lengthen by 0.12 Å.", "At a charge of +1 it or the atoms near it can rearrange, but the best such structure that was found misses being stable by 0.02 eV where it comes nearest: it has 6 O at 1.87 to 2.20 Å, where Sn had 6 O at 2.06 Å, and lies 0.3 Å off the site, and one O atom has moved 1.0 Å off its site.", "At a charge of 0 the defect can capture an electron from the conduction-band bottom, which frees 1.91 eV. The atoms then move, by 2.3 amu^½ Å in mass-weighted distance, and give 0.97 eV to phonons, so the emission peaks at 0.94 eV. Of that relaxation, 0.31 eV is the correction for the cell's size, mostly for the ions' polarisation beyond it. The motion and its forces are only those within the cell. By the forces that set off that motion, the phonons' mean energy is 54 meV, and so the Huang–Rhys factor is 18. That makes the band 0.54 eV wide at half its height in the cold, and 0.61 eV at 300 K. The two states' parabolas cross 0.23 eV up, which is the classical barrier to capture without light. Any error in HSE06's gap passes into these energies. Stiff modes rule the phonons' mean energy, so the Huang–Rhys factor is a lower bound. In our tests in GaN, this method's emission peaks were 0.15 to 0.9 eV too low.", "By this method a hole also traps itself in the perfect crystal, by 0.19 eV, so no more than the rest of its depth binds it to the defect.", "Only the nearest neighbours are listed, so longer bonds may be left out. HSE06 often makes so wide a gap too narrow, by a few tenths of an eV or, in the widest, by over 2 eV, so levels may lie further from one edge or both than is given, and one just inside the true gap may be missed. The edges' error also passes into the formation energies of charged states, and of those with a shallow or localised carrier.", "The remaining notes are on the crystal's structure and ground state.", "The crystal's relaxation began in space group Pnnm with 6 atoms in the primitive cell, and ended within 0.03 Å of the higher symmetry of space group P4_2/mnm."]}, "run_times": {"this_property": ["Our DFT code, r²SCAN single point (6 atoms, 175 k-points): 5 s on 4 vCPUs (AMD EPYC).", "Our DFT code, HSE06 single point (6 atoms, 175 k-points): 10 s on 16 vCPUs (AMD EPYC).", "Our DFT code, r²SCAN single point with band energies (6 atoms, 250 k-points, bands at 4 k-points): 5 s on 4 vCPUs (AMD EPYC).", "Our DFT code, r²SCAN DFPT Γ-point phonons, permittivity and Born charges with their ground state (6 atoms, 192 k-points, further k-points of its own for the field's response): 42 s on 4 vCPUs (AMD EPYC).", "pydefect, finite-size charge corrections, 14 runs: 2 to 3 s each on 4 vCPUs (AMD EPYC), summing to 33 s.", "Its runs, timed or not, include those on the perfect crystal, and any on an element, but not those behind its hull of competing phases."]}}